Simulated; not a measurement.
{"formula": "CsAgPb2Br6", "space_group": "R3", "property": "relaxed structure and formation energy", "method": {"name": "r²SCAN+rVV10", "program": "dft"}, "notes": ["The values with spin–orbit coupling rest on a further run, with no atom moved. All the others leave it out. In our tests on four compounds of Pb, formation energies lay 0.12 eV per atom below measured enthalpies on average without the coupling, and 0.03 below with it.", "The hull is built from a list of measured and predicted phases of these elements, in the same method. Most of those were relaxed by a learned potential and then loosely by DFT, which in a few left the potential's cell as it was.", "In our tests the cohesive energies of 22 transition metals missed by 0.4 eV per atom on average, and a compound carries its elements' errors in proportion.", "Without spin–orbit coupling, which lowers free atoms of Tl, Pb, Bi and Po, the cohesive energy is too high.", "A label such as Pb1 counts that element's sites, in the structure's order.", "The formation energy is relative to bcc Cs, fcc Ag, fcc Pb and solid Br₂.", "Our list of phases has no other structure of this formula, so none was compared.", "r²SCAN+rVV10 puts Cu's and Ag's filled d levels too high, so such a compound's gap is typically 1 to 2 eV too narrow, and can close.", "With spin–orbit coupling a gap in r²SCAN+rVV10 is usually too narrow, so it needn't be nearer the real one than the gap without."], "values": {"formation_energy_eV_per_atom": -1.082, "energy_above_hull_meV_per_atom": 81, "cohesive_energy_eV_per_atom": 2.99, "band_gap_eV": 2.83, "gap_is_direct": true, "least_direct_gap_eV": 2.83, "density_g_per_cm3": 5.26, "volume_Å3_per_atom": 35.81, "magnetic_order": "none", "formation_energy_with_spin_orbit_eV_per_atom": -1.026, "band_gap_with_spin_orbit_eV": 1.83, "least_direct_gap_with_spin_orbit_eV": 1.95, "dimensions_of_bonding": 3, "is_polar": true, "nearest_neighbours_Å": {"Ag–Br": 2.88, "Pb–Br": 2.95, "Cs–Br": 3.48}, "neighbours": {"Cs": "9 Br (3 at 3.48, 3 at 3.89 and 3 at 4.36 Å) [3 more Br at 4.80 Å]", "Ag": "6 Br (3 at 2.88 and 3 at 2.95 Å) [AgBr₆ octahedron, angles 80 to 102°]", "Pb1": "6 Br (3 at 3.00 and 3 at 3.03 Å) [PbBr₆ octahedron, angles 77 to 102°]", "Pb2": "6 Br (3 at 2.95 and 3 at 3.06 Å) [PbBr₆ octahedron, angles 78 to 102°]", "Br1": "1 Ag at 2.88 Å, 2 Pb at 3.00 and 3.06 Å and 1 Cs at 3.89 Å", "Br2": "2 Pb at 2.95 and 3.03 Å, 1 Ag at 2.95 Å and 2 Cs at 3.48 and 4.36 Å"}, "lowest_mixture_of_other_formulas": [{"formula": "CsPb2Br5", "space_group": "I4/mcm", "share_of_atoms": 0.8, "formation_energy_eV_per_atom": -1.345, "structure_is_from": "the Materials Project"}, {"formula": "AgBr", "space_group": "Fm-3m", "share_of_atoms": 0.2, "formation_energy_eV_per_atom": -0.436, "structure_is_from": "the Materials Project"}], "energy_above_that_mixture_meV_per_atom": 81}, "structure": {"cell": {"a": 7.73, "c": 20.758}, "sites": [["Cs", "3a", 0, 0, 0], ["Ag", "3a", 0, 0, 0.4588], ["Pb", "3a", 0, 0, 0.2625], ["Pb", "3a", 0, 0, 0.7816], ["Br", "9b", 0.004, 0.3268, 0.527], ["Br", "9b", 0.013, 0.564, 0.0301]], "relaxed_in": "r²SCAN+rVV10", "before_relaxation": {"source": "a calculated one from the Alexandria database", "space_group": "P1", "cell": {"a": 7.826, "b": 7.926, "c": 8.322, "alpha": 89.53, "beta": 62.12, "gamma": 60.43}, "sites": [["Cs", "1a", 0, 0, 0], ["Ag", "1a", 0.9342, 0.5363, 0.6035], ["Pb", "1a", 0.5408, 0.7324, 0.2013], ["Pb", "1a", 0.5716, 0.2183, 0.6535], ["Br", "1a", 0.0626, 0.8099, 0.4164], ["Br", "1a", 0.0636, 0.5379, 0.8755], ["Br", "1a", 0.4068, 0.1277, 0.4113], ["Br", "1a", 0.5142, 0.9513, 0.8981], ["Br", "1a", 0.6359, 0.4156, 0.9043], ["Br", "1a", 0.7513, 0.462, 0.4066]]}}, "notes_on_the_results": {"notes": ["DFT reaches this structure both by itself and after a learned potential has taken the relaxation's first steps. No distortion of lower symmetry was looked for, except any that an order of spins or orbitals brings, so the crystal may be unstable against one.", "The crystal's relaxation began in space group P1 with 10 atoms in the primitive cell, and ended within 0.03 Å of the higher symmetry of space group R3.", "Through its 6 Br, Ag shares a face with 1 Pb, edges with 3 Pb, and corners with 3 Pb. Through its 6 Br, Pb1 shares a face with 1 Ag, and corners with 3 Ag and 6 Pb (Pb–Br–Pb 127 to 161°). Through its 6 Br, Pb2 shares edges with 3 Ag, and corners with 6 Pb (Pb–Br–Pb 127 to 161°). That count leaves out Cs.", "No moments survive from a start with parallel spins.", "The band gap is direct, at Γ."], "on_the_method": {"known_error": "On compounds with a large volume per atom in our tests, it missed measured formation enthalpies by 0.06 eV per atom and volumes by 1.7% on average. Its competing phases and elements may have used any of our builds. Put on one zero, their energies agreed within 0.13 meV per atom in nine of ten, but about one magnetic run in fifty ended in another state."}}, "run_times": {"relaxation_and_ground_state": ["The learned potential PET-MAD, first guess at the structure, which DFT may not use (10 atoms): 12 s on 4 vCPUs (Intel Xeon).", "r²SCAN+rVV10 single point, 2 runs (10 atoms, 3×3×3 k-mesh, spin-polarised): 10 to 16 s each on 16 vCPUs (Intel Xeon).", "r²SCAN+rVV10 single point (10 atoms, 3×3×3 k-mesh): 15 s on 4 vCPUs (Intel Xeon).", "r²SCAN+rVV10 relaxation, 3 runs (10 atoms): from 7 s (5×5×5 k-mesh, 2 steps) to 19 s (3×3×3 k-mesh, 9 steps) on 16 vCPUs, summing to 39 s.", "r²SCAN+rVV10 single point with band energies (10 atoms, 3×3×3 k-mesh, bands at 130 k-points): 21 s on 16 vCPUs (Intel Xeon).", "r²SCAN+rVV10 single point with band energies (10 atoms, 3×3×3 k-mesh, bands at 7 k-points): 17 s on 4 vCPUs (Intel Xeon).", "r²SCAN+rVV10+SOC single point with band energies, 2 runs (10 atoms, 3×3×3 k-mesh): 20 s (with a search for the band edges over many further k-points) and 28 s (bands at 14 k-points) on 16 vCPUs (Intel Xeon).", "Together these used 39 vCPU-minutes."]}}